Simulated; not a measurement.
{"formula": "RbLuZnS3", "space_group": "Cmcm", "property": "band gap", "method": {"name": "HSE06, without phonons or spin–orbit coupling, but for the values that name the coupling", "program": "dft", "known_error": "In our tests on 150 semiconductors to which it gave 1 to 4 eV, HSE06 missed the measured gap by 0.3 eV on average, and was up to about 1 eV too narrow in ionic ones."}, "notes": ["Coordinates of k are in the reciprocal axes of the conventional cell."], "structure": {"cell": {"a": 3.905, "b": 14.523, "c": 10.3}, "sites": [["Rb", "4c", 0, 0.2591, 0.25], ["Lu", "4a", 0, 0, 0], ["Zn", "4c", 0, 0.5407, 0.25], ["S", "4c", 0, 0.9443, 0.25], ["S", "8f", 0, 0.3799, 0.5578]], "relaxed_in": "r²SCAN+rVV10", "starting_structure": "a calculated one from the Open Quantum Materials Database"}, "values": {"band_gap_eV": 3.69, "gap_type": "indirect", "valence_top_at": "Γ", "conduction_bottom_at": "zone-boundary point k = (0, 1, 0)", "least_direct_gap_eV": 3.79, "least_direct_gap_at": "zone-boundary point k = (0, 1, 0)", "band_gap_with_spin_orbit_eV": 3.67}, "ground_state": {"method": "r²SCAN+rVV10", "program": "dft", "energy_above_hull_meV_per_atom": 2, "band_gap_eV": 3.03, "magnetic_order": "none"}, "notes_on_the_results": {"notes": ["The gap with spin–orbit coupling is HSE06's, less the 0.02 eV that the coupling takes from the gap in r²SCAN on this structure."]}, "run_times": {"this_property": ["HSE06 single point with band energies (12 atoms, 24 k-points, bands at 3 k-points): 14 s on 16 vCPUs (AMD EPYC).", "r²SCAN single point, 2 runs (12 atoms): 15 s (48 k-points) and 23 s (144 k-points) on 4 vCPUs (Intel Xeon).", "r²SCAN single point with band energies (12 atoms, 48 k-points, bands at 66 k-points): 7 s on 16 vCPUs (AMD EPYC).", "r²SCAN single point with band energies (12 atoms, 48 k-points, bands at 16 k-points): 18 s on 4 vCPUs (Intel Xeon).", "r²SCAN+SOC single point with band energies (12 atoms, 48 k-points, with a search for the band edges over many further k-points): 9 s on 16 vCPUs (AMD EPYC).", "Together these used 12 vCPU-minutes.", "Of these, the runs added for a study of the band edges with spin–orbit coupling (methods run: r²SCAN, r²SCAN+SOC) used 8.0 vCPU-minutes.", "A calculation may also rest on runs that weren't added for it."]}}